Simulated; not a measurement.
{"formula": "BaLaAl2Ge2", "space_group": "P-3m1", "property": "relaxed structure and formation energy", "method": {"name": "r²SCAN", "program": "dft", "known_error": "On alloys and other crystals with few anions or none in our tests, it missed measured formation enthalpies by 0.05 eV per atom and volumes by 1.5% on average. Its competing phases and elements may have used any of our builds. Put on one zero, their energies agreed within 0.13 meV per atom in nine of ten, but about one magnetic run in fifty ended in another state."}, "notes": ["The hull is built from a list of measured and predicted phases of these elements, in the same method. Most of those were relaxed by a learned potential and then loosely by DFT, which in a few left the potential's cell as it was.", "The states at the Fermi level are averaged over about 0.1 eV.", "Our list of phases has no other structure of this formula, so none was compared."], "structure": {"cell": {"a": 4.291, "c": 9.756}, "sites": [["Ba", "1a", 0, 0, 0], ["La", "1b", 0, 0, 0.5], ["Al", "2d", "1/3", "2/3", 0.2708], ["Ge", "2d", "1/3", "2/3", 0.7378]], "relaxed_in": "r²SCAN", "before_relaxation": {"source": "a calculated one from the Alexandria database", "space_group": "P-3m1", "cell": {"a": 4.328, "c": 9.653}, "sites": [["Ba", "1a", 0, 0, 0], ["La", "1b", 0, 0, 0.5], ["Al", "2d", "1/3", "2/3", 0.2655], ["Ge", "2d", "1/3", "2/3", 0.7281]]}}, "values": {"formation_energy_eV_per_atom": -0.663, "energy_above_hull_meV_per_atom": 24, "cohesive_energy_eV_per_atom": 4.15, "band_gap_eV": 0.0, "states_at_fermi_level_per_eV_per_atom": 0.4, "unenhanced_sommerfeld_coefficient_mJ_per_K2_per_mol_of_atoms": 0.95, "density_g_per_cm3": 5.07, "volume_Å3_per_atom": 25.93, "magnetic_order": "none", "dimensions_of_bonding": 3, "is_polar": false, "nearest_neighbours_Å": {"Al–Ge": 2.48, "La–Al": 3.34, "Ba–Ge": 3.56}, "neighbours": {"Ba": "6 Ge at 3.56 Å, 6 Al at 3.62 Å and 6 Ba at 4.29 Å", "La": "6 Al at 3.34 Å and 6 Ge at 3.39 Å", "Al": "3 Ge at 2.48 Å, 3 La at 3.34 Å and 3 Ba at 3.62 Å", "Ge": "3 Al at 2.48 Å, 3 La at 3.39 Å and 3 Ba at 3.56 Å"}, "lowest_mixture_of_other_formulas": [{"formula": "BaAlGe", "space_group": "P-6m2", "share_of_atoms": 0.5, "formation_energy_eV_per_atom": -0.572, "structure_is_from": "the Materials Project"}, {"formula": "LaAlGe", "space_group": "I4_1md", "share_of_atoms": 0.5, "formation_energy_eV_per_atom": -0.803, "structure_is_from": "the Materials Project"}], "energy_above_that_mixture_meV_per_atom": 24}, "notes_on_the_results": {"notes": ["DFT reaches this structure both by itself and after a learned potential has taken the relaxation's first steps. No distortion of lower symmetry was looked for, except any that an order of spins or orbitals brings, so the crystal may be unstable against one.", "The formation energy is relative to bcc Ba, double hcp La, fcc Al and diamond Ge.", "No moments survive from a start with parallel spins."]}, "run_times": {"relaxation_and_ground_state": ["The learned potential PET-MAD, first guess at the structure, which DFT may not use (6 atoms): 11 s on 4 vCPUs (AMD EPYC).", "r²SCAN single point, 5 runs (6 atoms): from 6 s (243 k-points, light settings) to 11 s (576 k-points) on 4 vCPUs (AMD EPYC), summing to 44 s.", "r²SCAN relaxation, 2 runs (6 atoms): 12 s (144 k-points, 3 steps) and 15 s (243 k-points, 6 steps) on 4 vCPUs (AMD EPYC).", "r²SCAN single point with band energies (6 atoms, 324 k-points, bands at 191 k-points): 13 s on 4 vCPUs (AMD EPYC).", "Together these used 6.3 vCPU-minutes."]}}